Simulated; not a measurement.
{"formula": "MnSnF6", "space_group": "R-3", "property": "electronic permittivity and Born charges", "method": {"name": "HSE06 perturbation theory, with the ions held, on the structure from r²SCAN+U (U = 1.7 eV on Mn), in its magnetic order and averaged over that order's domains", "program": "dft", "known_error": "In our tests of HSE06 on 15 magnetic insulators, beside four in which it gave no value or didn't finish, the electronic permittivity was typically 6% from the measured one, and no crystal's mean error was much over 10%, except in two compounds of Eu, whose values were 20 and 51% too high."}, "notes": ["The indices and the reflectance, at normal incidence, hold well below the gap and above the vibrations, and the polarisability is by Clausius and Mossotti's relation. A single permittivity is a mean over directions, and the single index and the reflectance follow from the mean electronic permittivity. The principal indices are listed lowest first, and the birefringence is their spread.", "Tensors have x along a and y in the plane of a and b, and a Born tensor is that of the atom at its site's listed position, with a row for each direction of the field.", "The structure's stability wasn't tested in HSE06.", "The values leave out spin–orbit coupling.", "The remaining notes are on the crystal's structure and ground state.", "In our tests on five chlorides and bromides, the gap in r²SCAN with a U was up to 1.5 eV too narrow. We have tested no fluoride, whose gap may be several eV too narrow.", "r²SCAN+U can choose the wrong magnetic order, or give one to a crystal that really has none."], "structure": {"cell": {"a": 5.291, "c": 14.319}, "sites": [["Mn", "3a", 0, 0, 0], ["Sn", "3b", 0, 0, 0.5], ["F", "18f", 0.0121, 0.3842, 0.2468]], "relaxed_in": "r²SCAN+U (U = 1.7 eV on Mn)", "starting_structure": "a calculated one from the Materials Project"}, "values": {"electronic_permittivity": 2.13, "refractive_index": 1.46, "principal_refractive_indices": [1.454, 1.454, 1.468], "birefringence": 0.013, "reflectance_below_the_gap": 0.035, "electronic_polarisability_Å3_per_formula_unit": 7.55, "electronic_permittivity_tensor": [[2.12, 0, 0], [0, 2.12, 0], [0, 0, 2.15]], "born_charges_e": [{"site": "Mn", "mean": 2.46, "tensor": [[2.4, -0.21, 0], [0.21, 2.4, 0], [0, 0, 2.57]]}, {"site": "Sn", "mean": 3.84, "tensor": [[3.82, 0.24, 0], [-0.24, 3.82, 0], [0, 0, 3.89]]}, {"site": "F", "mean": -1.05, "tensor": [[-1.14, -0.28, 0.42], [-0.27, -0.93, 0.29], [0.42, 0.28, -1.08]]}]}, "ground_state": {"method": "r²SCAN+U", "program": "dft", "energy_above_hull_meV_per_atom": 0, "magnetic_order": "antiferromagnetic"}, "run_times": {"this_property": ["HSE06 single point (16 atoms, 12 k-points, spin-polarised): 14 s on 16 vCPUs (AMD EPYC).", "HSE06 DFPT permittivity and Born charges with their ground state (16 atoms, 12 k-points, spin-polarised): 5.4 min on 16 vCPUs (AMD EPYC).", "Together these used 90 vCPU-minutes."]}}